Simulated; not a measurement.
{"formula": "TlCaI3", "space_group": "Cmcm", "property": "Bader charges", "method": {"name": "r²SCAN+rVV10, with Bader's analysis of the density", "program": "our DFT code", "known_error": "In our tests on over 100 crystals, our DFT code's and VASP's mean charges of an element differed by 0.01 e in the median, and by about 0.3 e at most, in perchlorates, where our DFT code's match a calculation with all the electrons."}, "notes": ["A Bader charge is not an oxidation state: in a salt it's usually smaller, and in an alloy it also counts how the atoms share the space.", "Our own script averages the atoms' charges, and gives any maximum of the density on a bond between two like atoms of a non-metal or metalloid to those atoms.", "The values leave out spin–orbit coupling.", "The remaining notes are on the crystal's structure and ground state.", "Without spin–orbit coupling, the gap in r²SCAN+rVV10 of a halide of Tl or Pb is typically about 10% too narrow.", "With spin–orbit coupling a gap in r²SCAN+rVV10 is usually too narrow, so it needn't be nearer the real one than the gap without."], "values": {"mean_charges_e": {"Tl": 0.63, "Ca": 1.52, "I": -0.72}, "mean_basin_volumes_Å3": {"Tl": 32.4, "Ca": 14.5, "I": 49.2}}, "structure": {"cell": {"a": 4.523, "b": 14.877, "c": 11.571}, "sites": [["Tl", "4c", 0, 0.2541, 0.25], ["Ca", "4a", 0, 0, 0], ["I", "4c", 0, 0.9277, 0.25], ["I", "8f", 0, 0.3608, 0.5544]], "relaxed_in": "r²SCAN+rVV10", "starting_structure": "a calculated one from the Materials Project"}, "ground_state": {"method": "r²SCAN+rVV10", "program": "our DFT code", "energy_above_hull_meV_per_atom": 0, "magnetic_order": "none"}, "run_times": {"this_property": ["Our DFT code, r²SCAN+rVV10 single point with Bader charges (10 atoms, 120 k-points): 48 s on 4 vCPUs (Intel Xeon)."]}}